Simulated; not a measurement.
{"material": "amorphous SiO₂/largely crystalline HfO₂ with an oxide layer of 50% Tb and 50% Ti", "family": "dipole layers between amorphous silica and largely crystalline hafnia", "design": {"dopant": "Tb", "codopant": "Ti", "share": 50}, "added_cations_1e14_per_cm2": {"Tb": 3.63, "Ti": 3.63}, "method": "Learned potentials made this structure. NEP89 quenched the two films, and PET-MAD relaxed them, and then, with every mass set to 25 u, melted the middle of the stack at 5000 K, held it at 3200 K for 4.5 ps, cooled it to 1400 K in 9 ps and then to 100 K, and relaxed it. r²SCAN in our DFT code at 500 eV (PAW, Γ point, dipole correction) then relaxed it for up to 12 steps, towards 0.12 eV/Å. Atoms tagged 0 stayed where the potentials put them, and those tagged 2 moved as one body. The undoped stacks' and crystalline oxides' values were calculated beforehand in our DFT code, with the same PAW files. A threshold shift is the vacuum step of a blank, which is the same stack with a layer of HfO₂, less this stack's. The learned potential is poor for open 4f shells, so it melted Y in place of Tb, and only the DFT relaxation tells the two apart. There Tb is trivalent, with its 4f electrons held in the core, so their levels are left out of the gap.", "check_against_measurements": "This method missed its check: for six elements, differences between mean shifts were 0.32 V off, where 0.25 was allowed and predicting no change gives 0.44. That supports a large change's direction, and not its size. The other quantities are unchecked. No measured shift was compared for Tb. Measured with Ti alone, in other stacks: about +0.25 V for 1 nm of its oxide (Maeng et al., Applied Physics Letters 96, 082905, 2010).", "limits": "There is no silicon channel, gate metal or fixed charge, and the layer was put at the interface by hand. The potentials have no explicit long-range electrostatics. PET-MAD's energies favour large dipoles more than r²SCAN's do, so it probably exaggerates differences between layers. The slab's free faces can set its gap. The melt's height is fixed by an assumed volume for each oxide, which the added thickness mostly repeats.", "note": "This is one small glass. Its step scatters from glass to glass by 0.6 to 1.2 V, depending on the layer, so only the mean of many is a prediction. A state's shares are as our DFT code divides it among the atoms, and another division would give other shares.", "caution": "Some of these results are doubtful; see the notes after them.", "zero_of_the_shifts": "The blank only adds HfO₂ to HfO₂, which should shift nothing, yet its vacuum step lies 0.26 ± 0.05 V from that of the stack with no layer, for an unknown cause. So the zero of these shifts is unsure by about that much, and those from the blank were mostly more negative than the measured ones. This layer's mean shift is negative from the blank and positive from the stack with no layer, so the calculation doesn't show which way it moves a threshold.", "threshold_shift_of_all_cells_V": {"mean": -0.234, "standard_error": 0.068, "cells": 128, "mean_from_the_stack_with_no_layer": 0.031}, "r2SCAN": {"vacuum_step_hafnia_less_silica_eV": -0.044, "slab_gap_eV": 3.015, "highest_filled_state_shares": {"Si": 0.0, "O": 0.95, "Hf": 0.03, "Ti": 0.01, "Tb": 0.01}, "lowest_empty_state_shares": {"Si": 0.03, "O": 0.22, "Hf": 0.0, "Ti": 0.74, "Tb": 0.01}, "threshold_shift_V": -1.496, "largest_force_left_eV_per_angstrom": 0.11, "dopants": {"Tb": {"effective_coordination_number": 5.16, "oxygen_bond_angstrom": 2.26, "share_of_its_oxygens_on_Si": 0.33, "share_of_its_oxygens_on_Hf": 0.47}, "Ti": {"effective_coordination_number": 3.74, "oxygen_bond_angstrom": 1.817, "share_of_its_oxygens_on_Si": 0.4, "share_of_its_oxygens_on_Hf": 0.47}}, "Si_O_Si_bridges": 41, "oxygens_on_one_Si": 14, "O_O_bonds": 0}, "structure_from_the_learned_potentials": {"cell_angstrom": [10.5, 10.5, 29.0], "elements": "Si O Si O O O O Si Si Si O Si Si O O O O O Si O O O Si Si O O Si O O Si Si O Si O O O O O Si O O Si O O O O O Si Si O O O O Si Si O O O O O O Si Si O O O O Si O Si O O O Hf Hf O Hf Hf O Hf Hf O O O O O O O O O Hf Hf Hf O O O O O O O Hf Hf Hf Hf O O O O Hf O O O Hf O O Hf O O O O O Hf O O O O O Hf O O O O Hf O Hf Hf Hf Hf O O O O O Hf O O Ti Tb O O Tb Ti O O O O Ti O O O Ti O Tb O Tb O", "tags": "1111100100001101100111010101011000010011100001010010110000011100101110112221112112112111112221111212111212121111121222121121221211121111121112211111111111111111111111", "positions_angstrom": [[6.606, 6.992, 9.595], [0.144, 0.709, 12.175], [1.134, 3.738, 10.638], [5.657, 2.063, 10.416], [7.023, 0.235, 9.464], [4.228, 0.771, 5.952], [3.615, 0.023, 8.306], [9.434, 6.868, 9.793], [8.544, 1.323, 6.068], [1.654, 8.799, 6.572], [7.317, 7.693, 6.049], [6.32, 3.353, 6.104], [8.711, 3.934, 10.866], [7.737, 3.357, 9.686], [10.498, 6.438, 8.493], [6.321, 6.103, 10.929], [9.039, 5.456, 10.457], [3.289, 8.769, 6.403], [4.272, 9.977, 6.921], [8.015, 7.757, 9.979], [1.74, 0.57, 10.035], [10.061, 6.823, 15.207], [1.027, 1.058, 5.783], [6.23, 3.024, 9.186], [3.034, 5.487, 7.969], [6.899, 4.236, 17.527], [7.544, 6.204, 6.692], [10.442, 7.676, 10.762], [8.376, 9.32, 7.932], [5.096, 5.039, 10.893], [8.67, 3.507, 13.93], [3.107, 3.1, 7.078], [0.102, 6.146, 6.913], [7.594, 2.522, 5.519], [7.888, 10.376, 5.652], [7.879, 1.022, 11.744], [9.104, 5.886, 6.385], [1.35, 9.315, 8.114], [1.622, 0.999, 11.589], [9.516, 10.429, 10.08], [10.129, 3.167, 10.738], [2.081, 4.222, 7.613], [1.308, 1.248, 7.389], [0.946, 4.78, 6.606], [2.177, 1.953, 5.005], [2.006, 2.62, 11.471], [8.712, 1.345, 7.712], [6.497, 0.72, 10.916], [7.343, 9.203, 6.652], [6.665, 4.953, 6.111], [5.495, 2.276, 14.487], [1.139, 9.95, 5.525], [5.406, 10.495, 11.824], [3.618, 6.556, 9.083], [8.544, 0.18, 8.836], [5.803, 9.532, 7.044], [6.145, 2.661, 7.582], [0.892, 7.412, 6.264], [7.179, 6.339, 8.27], [8.147, 3.766, 12.367], [1.506, 3.756, 9.064], [9.22, 0.065, 11.716], [2.012, 0.276, 8.5], [4.918, 3.121, 5.267], [4.804, 4.235, 12.221], [10.025, 1.533, 5.423], [2.778, 0.418, 12.545], [8.23, 3.39, 17.727], [5.265, 4.295, 9.451], [3.613, 2.255, 5.778], [5.074, 7.343, 9.015], [8.841, 9.309, 12.67], [2.106, 9.76, 22.146], [9.112, 8.088, 23.276], [0.373, 5.652, 21.668], [0.423, 3.741, 20.589], [9.118, 2.802, 21.15], [5.401, 7.302, 15.248], [9.122, 4.662, 22.174], [3.021, 4.883, 16.677], [5.604, 7.435, 19.39], [7.363, 6.844, 23.404], [4.869, 5.287, 15.561], [7.549, 1.095, 20.791], [5.61, 1.696, 22.851], [0.728, 1.404, 14.872], [9.43, 4.315, 16.996], [9.044, 3.208, 19.114], [4.23, 3.184, 17.093], [5.283, 0.167, 17.798], [3.853, 0.361, 22.683], [7.354, 0.36, 22.695], [5.61, 8.097, 23.27], [3.867, 8.616, 19.344], [3.892, 3.729, 20.677], [0.372, 9.85, 16.669], [2.116, 2.56, 19.047], [3.865, 9.283, 23.986], [6.973, 8.966, 19.422], [9.113, 1.692, 22.866], [0.603, 0.091, 18.621], [9.58, 0.906, 15.99], [3.972, 1.724, 18.557], [3.873, 5.655, 21.666], [3.943, 6.163, 19.716], [2.112, 1.696, 22.848], [7.361, 6.38, 19.762], [2.101, 7.19, 21.47], [3.878, 9.21, 17.431], [3.792, 1.243, 20.777], [8.909, 7.097, 17.624], [5.834, 2.11, 19.248], [2.169, 2.765, 21.127], [5.623, 4.669, 22.163], [2.288, 7.822, 17.42], [0.352, 0.358, 22.694], [5.603, 7.189, 21.464], [3.862, 6.842, 23.407], [0.022, 1.794, 17.611], [0.358, 9.278, 23.995], [7.891, 1.834, 17.217], [7.134, 0.437, 18.858], [7.352, 9.281, 23.995], [0.558, 8.712, 19.431], [2.122, 4.666, 22.165], [0.363, 6.838, 23.413], [7.36, 3.691, 20.881], [7.378, 5.653, 21.666], [1.505, 3.624, 16.44], [0.193, 6.25, 19.754], [7.419, 7.111, 15.158], [5.612, 9.761, 22.134], [5.931, 3.61, 15.826], [2.637, 0.226, 18.016], [0.532, 3.689, 18.376], [9.032, 7.949, 19.406], [5.609, 2.806, 21.158], [2.109, 8.092, 23.275], [1.95, 5.289, 18.282], [9.038, 10.128, 18.715], [0.366, 1.13, 20.746], [9.115, 7.185, 21.468], [9.106, 9.756, 22.149], [2.046, 7.186, 19.319], [3.707, 5.846, 10.596], [2.488, 7.62, 9.502], [7.885, 8.784, 14.232], [4.124, 9.097, 13.031], [1.369, 5.176, 11.393], [7.71, 4.421, 14.912], [4.323, 2.167, 12.792], [1.599, 7.044, 10.998], [4.678, 6.989, 13.398], [8.65, 2.01, 14.513], [8.428, 9.82, 15.496], [3.677, 8.792, 15.303], [8.805, 6.079, 16.132], [2.787, 3.405, 13.957], [5.293, 7.618, 17.289], [10.247, 3.999, 13.957], [1.156, 3.078, 14.707], [2.247, 7.685, 12.519], [1.299, 8.105, 15.58], [6.114, 9.042, 14.159], [3.114, 5.536, 13.27], [2.332, 6.056, 15.216]]}, "structure_after_r2SCAN": {"cell_angstrom": [10.5, 10.5, 29.0], "elements": "Si O Si O O O O Si Si Si O Si Si O O O O O Si O O O Si Si O O Si O O Si Si O Si O O O O O Si O O Si O O O O O Si Si O O O O Si Si O O O O O O Si Si O O O O Si O Si O O O Hf Hf O Hf Hf O Hf Hf O O O O O O O O O Hf Hf Hf O O O O O O O Hf Hf Hf Hf O O O O Hf O O O Hf O O Hf O O O O O Hf O O O O O Hf O O O O Hf O Hf Hf Hf Hf O O O O O Hf O O Ti Tb O O Tb Ti O O O O Ti O O O Ti O Tb O Tb O", "tags": "1111100100001101100111010101011000010011100001010010110000011100101110112221112112112111112221111212111212121111121222121121221211121111121112211111111111111111111111", "positions_angstrom": [[6.615, 7.028, 9.576], [0.184, 0.761, 12.144], [1.144, 3.78, 10.614], [5.73, 2.119, 10.388], [7.033, 0.22, 9.465], [4.228, 0.771, 5.952], [3.615, 0.023, 8.306], [9.435, 6.914, 9.785], [8.544, 1.323, 6.068], [1.654, 8.799, 6.572], [7.317, 7.693, 6.049], [6.32, 3.353, 6.104], [8.733, 3.98, 10.813], [7.784, 3.429, 9.602], [10.498, 6.438, 8.493], [6.35, 6.147, 10.908], [9.046, 5.517, 10.464], [3.289, 8.769, 6.403], [4.272, 9.977, 6.921], [8.017, 7.802, 9.942], [1.758, 0.608, 10.024], [10.137, 6.937, 14.96], [1.027, 1.058, 5.783], [6.269, 3.078, 9.163], [3.034, 5.487, 7.969], [7.032, 4.363, 17.389], [7.544, 6.204, 6.692], [10.439, 7.76, 10.72], [8.376, 9.32, 7.932], [5.147, 5.07, 10.868], [8.76, 3.541, 13.823], [3.107, 3.1, 7.078], [0.102, 6.146, 6.913], [7.594, 2.522, 5.519], [7.888, 10.376, 5.652], [7.947, 1.082, 11.691], [9.104, 5.886, 6.385], [1.35, 9.315, 8.114], [1.661, 1.061, 11.574], [9.557, 10.46, 10.043], [10.143, 3.21, 10.687], [2.081, 4.222, 7.613], [1.308, 1.248, 7.389], [0.946, 4.78, 6.606], [2.177, 1.953, 5.005], [2.021, 2.68, 11.454], [8.712, 1.345, 7.712], [6.553, 0.778, 10.902], [7.343, 9.203, 6.652], [6.665, 4.953, 6.111], [5.634, 2.284, 14.444], [1.139, 9.95, 5.525], [5.457, 10.587, 11.811], [3.632, 6.562, 9.074], [8.544, 0.18, 8.836], [5.803, 9.532, 7.044], [6.145, 2.661, 7.582], [0.892, 7.412, 6.264], [7.179, 6.339, 8.27], [8.148, 3.779, 12.291], [1.522, 3.741, 9.047], [9.274, 0.114, 11.678], [2.012, 0.276, 8.5], [4.918, 3.121, 5.267], [4.886, 4.262, 12.188], [10.025, 1.533, 5.423], [2.821, 0.475, 12.507], [8.369, 3.521, 17.566], [5.306, 4.346, 9.413], [3.613, 2.255, 5.778], [5.08, 7.374, 9.001], [8.916, 9.338, 12.594], [2.262, 9.879, 21.959], [9.268, 8.207, 23.089], [0.529, 5.771, 21.481], [0.574, 3.844, 20.432], [9.258, 2.928, 20.98], [5.495, 7.35, 15.116], [9.278, 4.781, 21.987], [3.149, 4.946, 16.539], [5.752, 7.546, 19.21], [7.519, 6.962, 23.217], [4.984, 5.34, 15.393], [7.699, 1.214, 20.604], [5.767, 1.815, 22.664], [0.849, 1.474, 14.762], [9.569, 4.421, 16.814], [9.188, 3.352, 18.947], [4.362, 3.28, 16.96], [5.419, 0.269, 17.634], [4.01, 0.48, 22.496], [7.511, 0.479, 22.508], [5.766, 8.216, 23.083], [4.021, 8.743, 19.179], [4.053, 3.847, 20.487], [0.496, 9.945, 16.512], [2.262, 2.675, 18.884], [4.021, 9.402, 23.799], [7.13, 9.075, 19.235], [9.269, 1.811, 22.68], [0.748, 0.222, 18.524], [9.698, 0.957, 15.904], [4.111, 1.818, 18.419], [4.029, 5.774, 21.48], [4.1, 6.276, 19.523], [2.268, 1.815, 22.662], [7.523, 6.503, 19.57], [2.258, 7.308, 21.283], [3.998, 9.331, 17.275], [3.942, 1.364, 20.593], [9.1, 7.209, 17.426], [5.98, 2.224, 19.068], [2.33, 2.893, 20.958], [5.779, 4.788, 21.976], [2.4, 7.96, 17.26], [0.508, 0.477, 22.506], [5.76, 7.307, 21.277], [4.019, 6.96, 23.22], [0.148, 1.898, 17.475], [0.514, 9.397, 23.808], [8.017, 1.965, 17.068], [7.272, 0.546, 18.683], [7.508, 9.4, 23.808], [0.688, 8.827, 19.273], [2.278, 4.785, 21.978], [0.519, 6.956, 23.226], [7.511, 3.817, 20.698], [7.534, 5.772, 21.479], [1.618, 3.718, 16.316], [0.334, 6.346, 19.562], [7.502, 7.144, 15.059], [5.768, 9.88, 21.947], [6.053, 3.678, 15.722], [2.761, 0.335, 17.86], [0.67, 3.802, 18.232], [9.165, 8.063, 19.222], [5.771, 2.926, 20.981], [2.265, 8.211, 23.088], [2.101, 5.399, 18.127], [9.181, 10.255, 18.506], [0.524, 1.221, 20.545], [9.272, 7.304, 21.281], [9.262, 9.875, 21.962], [2.187, 7.303, 19.141], [3.744, 5.856, 10.58], [2.502, 7.625, 9.471], [7.992, 8.814, 14.173], [4.182, 9.151, 12.96], [1.378, 5.238, 11.316], [7.818, 4.47, 14.796], [4.412, 2.198, 12.784], [1.582, 7.11, 10.971], [4.747, 7.044, 13.259], [8.775, 2.047, 14.397], [8.487, 9.876, 15.432], [3.789, 8.892, 15.155], [8.944, 6.172, 15.962], [2.894, 3.47, 13.904], [5.401, 7.709, 17.124], [10.327, 4.054, 13.795], [1.238, 3.149, 14.6], [2.26, 7.76, 12.469], [1.393, 8.23, 15.406], [6.225, 9.064, 14.048], [3.168, 5.592, 13.168], [2.454, 6.164, 15.118]]}, "notes_on_the_results": {"known_limit": "Where our DFT code holds a lanthanide's 4f shell in the core, it uses pslibrary's PAW files with an added f projector. That projector was set by agreement with VASP, so a repeat in VASP isn't wholly independent. "}, "run_times": ["melt and quench of 2 cells with the learned potential PET-MAD, 64 runs (166 atoms): 2,041 to 7,983 s each on 4 vCPUs (AMD EPYC, Intel Xeon).", "r²SCAN relaxation in our DFT code, 128 runs (166 atoms): 125 to 1,268 s each on 16 vCPUs (AMD EPYC, Intel Xeon).", "HSE06 single point in our DFT code, 4 runs (166 atoms): 578 to 921 s each on 16 vCPUs (AMD EPYC, Intel Xeon)."]}